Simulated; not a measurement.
{"formula": "Sr2FeTeO6", "space_group": "P-1", "property": "effective masses", "method": {"name": "r²SCAN+U without spin–orbit coupling or phonons, as the bare bands' conductivity masses, averaged over each edge's carriers at 300 K", "program": "The DFT code and BoltzTraP2 26.3.1"}, "notes": ["A carrier's mass is the harmonic mean over directions.", "The distance to the next band is the least at one k-point, among the states within 0.1 eV of the edge.", "The moments are held in their order, which a real crystal may have lost at 300 K. Another order, even of nearly the same energy, can halve or double a heavy mass.", "These masses can depend strongly on the U, and with the same U two codes differed by a quarter in one of our tests. Real carriers in such a crystal may hop as small polarons, which are left out.", "The remaining notes are on the crystal's structure and ground state.", "In our tests on oxides, the gap in r²SCAN with a U missed measured ones by 0.5 eV on average, and was about as often too wide as too narrow.", "r²SCAN+U can choose the wrong magnetic order, or give one to a crystal that really has none.", "With a U, an order of the d orbitals can distort a crystal far more than it really does."], "caution": "Some of these results are doubtful; see the notes after them.", "values": {"electron_mass_mₑ": 0.44, "electron_masses_by_direction_mₑ": {"at 12° from a": 0.4, "at 22° from [01−1]": 0.45, "at 17° from the normal to the ab plane": 0.47}, "electron_density_of_states_mass_mₑ": 0.43, "effective_density_of_conduction_states_at_300_K_per_cm3": 7.1e+18, "distance_to_the_next_conduction_band_of_its_spin_eV": 1.16, "hole_mass_mₑ": 5.7, "hole_masses_by_direction_mₑ": {"at 4° from [110]": 3.9, "at 4° from [101]": 4.2, "at 2° from [011]": 34}, "hole_density_of_states_mass_mₑ": 5.2, "effective_density_of_valence_states_at_300_K_per_cm3": 2.9e+20, "distance_to_the_next_valence_band_of_its_spin_eV": 1.36}, "structure": {"cell": {"a": 5.616, "b": 5.631, "c": 5.638, "alpha": 91.07, "beta": 119.08, "gamma": 119.17}, "sites": [["Sr", "2i", 0.4926, 0.2453, 0.7454], ["Fe", "1a", 0, 0, 0], ["Te", "1g", 0, 0.5, 0.5], ["O", "2i", 0.0039, 0.2304, 0.2858], ["O", "2i", 0.0746, 0.3272, 0.7965], ["O", "2i", 0.47, 0.7722, 0.6949]], "relaxed_in": "r²SCAN+U (U = 2.5 eV on Fe)", "starting_structure": "a calculated one from the Alexandria database"}, "ground_state": {"method": "r²SCAN+U", "program": "dft", "energy_above_hull_meV_per_atom": 18, "magnetic_order": "antiferromagnetic"}, "notes_on_the_results": {"notes": ["The magnetic cell is twice as large as the crystal's primitive cell. That folds the bands, so the next band can be the same one, brought from another wavevector.", "The remaining notes are on the crystal's structure and ground state.", "The crystal's relaxation began in space group C2/m with 10 atoms in the primitive cell, and didn't keep that symmetry."], "on_the_method": {"known_error": "We have no test on magnets or on bands as narrow as its holes', whose masses depend strongly on the functional and the U, and whose real carriers often hop as small polarons."}}, "run_times": {"this_property": ["r²SCAN+U single point with band energies, 5 runs (20 atoms, 192 k-points, spin-polarised): from 37 s (bands at 101 k-points) to 82 s (bands at 320 k-points) on 16 vCPUs (AMD EPYC), summing to 4.9 min.", "BoltzTraP2, band interpolation and Boltzmann transport (20 atoms, 4 bands, 628 irreducible k-points): 9 s on 4 vCPUs (AMD EPYC).", "Together these used 80 vCPU-minutes."]}}